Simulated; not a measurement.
{"formula": "CdCr2S4", "space_group": "Fd-3m", "property": "each d shell's own U and V, and the gap and moments with them", "method": {"name": "linear response for U and V, starting from the crystal as relaxed in r²SCAN", "program": "dft", "settings": {"element": "Cr"}, "run_in": "PBEsol+U+V", "as_run": ["The DFT code calculated U and V by linear response in PBEsol, in the ground state's magnetic order and with no atom moved, and repeated that until they were self-consistent."], "by_quantity": ["band gap, spin moment of Cr: PBEsol with its own U and V"], "in_general": "U, the repulsion within a d shell, and V, that with the ligands' p shells, come from their occupations' response to shifted levels, self-consistently in PBEsol, on the ground state's structure and magnetic order. A U belongs to its functional and orbitals, here the 2+ ions'. Gaps missed measured ones by 0.7 eV on average. A 3d oxide's valence top can be falsely O p, as in LiCoO₂. The DFT code calculates the states, their responses and each U and V. Our own scripts take means, gaps and orbitals' shares from its outputs, and the middle of any V that it gives only as a range.", "caveats": ["U and V are calculated, but the orbitals on which they act were chosen here partly for giving gaps nearer to some measured ones, perhaps including this crystal's."]}, "notes": ["The DFT code calculated U and V by linear response in PBEsol, in the ground state's magnetic order and with no atom moved, and repeated that until they were self-consistent."], "values": {"mean_U_by_linear_response_in_eV": 6.44, "mean_V_to_the_ligands_by_linear_response_in_eV": 0.45, "band_gap_by_PBEsol+U+V_in_eV": 0.99, "largest_moment_of_an_atom_by_PBEsol+U+V_in_μB": 3.09, "d_share_of_the_valence-band_top_by_PBEsol+U+V_in_%": 0}, "structure": {"origin_choice": 2, "cell": {"a": 10.284}, "sites": [["Cd", "8a", 0.125, 0.125, 0.125], ["Cr", "16d", 0.5, 0.5, 0.5], ["S", "32e", 0.2652, 0.2652, 0.2652]], "relaxed_in": "r²SCAN", "starting_structure": "a measured one from the Crystallography Open Database"}, "notes_on_the_results": {"notes": ["U: Cr 6.44 eV. V: Cr–S 0.45 eV at 2.43 Å.", "Raising the d levels of one Cr atom drives electrons out of its shell at 0.312 per eV with the potential held, and at 0.107 once the other electrons have responded. U is roughly the difference of those two rates' reciprocals.", "Occupations of the natural d orbitals, out of 1: Cr, 4.31 electrons, majority 0.98 × 3, 0.47 × 2 and minority 0.17 × 2, 0.03 × 3.", "Band gap: U and V give 0.99 eV, the same U alone gives 0.79 eV, and plain PBEsol gives 0.36 eV.", "Moments within atomic spheres, with U and V, with the same U alone and with neither, in turn: Cr 3.09, 3.14 and 2.72 μB.", "Within 0.3 eV of the k-mesh's band edges, the valence band is 96% S p, and the conduction band 56% Cr d, 27% S p and 17% other orbitals. Here d is counted on the 2+ ions' orbitals, and the other orbitals are all the rest, such as s bands and the other cations' empty shells.", "The valence band's top has the majority spin, by 0.17 eV, and the conduction band's bottom has the majority spin, by 0.71 eV."]}, "run_times": {"this_calculation": ["PBEsol+U+V self-consistent Hubbard parameters by DFPT with ground states and bands (14 atoms, 2×2×2 k-mesh, 4-point q-mesh, spin-polarised): 1.9 min on 16 vCPUs (AMD EPYC)."]}}